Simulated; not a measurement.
{"formula": "Rb4PbNp3O12", "space_group": "Im-3m", "property": "relaxed structure and formation energy", "method": {"name": "r²SCAN", "program": "dft", "known_error": "On compounds of Pa to Cm in our tests, with or without rVV10, it missed over 50 measured formation enthalpies by 0.07 to 0.08 eV per atom and 147 volumes by 2.2% on average."}, "notes": ["A learned potential took the relaxation's first steps, and DFT finished it. No distortion of lower symmetry was looked for, except any that an order of spins or orbitals brings, so the crystal may be unstable against one.", "The values with spin–orbit coupling rest on a further run, with no atom moved and the spins started along c. All the others leave it out. With Pa to Cm we haven't tested the coupling's effect on the formation energy against measurement, and it can differ much between functionals and between programs.", "The hull is built from a list of measured and predicted phases of these elements, in the same method. Most of those were relaxed by a learned potential and then loosely by DFT, which in a few left the potential's cell as it was.", "In our tests the cohesive energies of Th to Cm missed by up to 1 eV per atom.", "Without spin–orbit coupling, which lowers free atoms of Tl, Pb, Bi and Po, the cohesive energy is too high.", "A label such as O1 counts that element's sites, in the structure's order.", "The formation energy is relative to bcc Rb, fcc Pb, α-Np and O₂ molecules.", "Our list of phases has no other structure of this formula, so none was compared.", "A partly filled 5f shell has several states in r²SCAN, and a calculation can end in one that is up to 0.1 eV per atom above the lowest, with another gap and another ranking of the magnetic orders.", "The moments on neptunium are the spins alone, without the orbital moment, which opposes the spin and is usually as large or larger. The real moments on neptunium, and their order, may be quite different, or they may vanish.", "Neptunium has no stable isotope, so this crystal is radioactive.", "With spin–orbit coupling a gap in r²SCAN is usually too narrow, so it needn't be nearer the real one than the gap without.", "r²SCAN can choose the wrong magnetic order, or give one to a crystal that really has none."], "caution": "Some of these results are doubtful; see the notes after them.", "structure": {"cell": {"a": 8.725}, "sites": [["Rb", "8c", 0.25, 0.25, 0.25], ["Pb", "2a", 0, 0, 0], ["Np", "6b", 0, 0.5, 0.5], ["O", "12d", 0.25, 0, 0.5], ["O", "12e", 0.2813, 0, 0]], "relaxed_in": "r²SCAN", "before_relaxation": {"source": "a calculated one from the Alexandria database", "space_group": "Im-3m", "cell": {"a": 8.812}, "sites": [["Rb", "8c", 0.25, 0.25, 0.25], ["Pb", "2a", 0, 0, 0], ["Np", "6b", 0, 0.5, 0.5], ["O", "12d", 0.25, 0, 0.5], ["O", "12e", 0.2811, 0, 0]]}}, "values": {"formation_energy_eV_per_atom": -2.664, "energy_above_hull_meV_per_atom": 0, "cohesive_energy_eV_per_atom": 5.31, "band_gap_eV": 1.72, "density_g_per_cm3": 7.26, "volume_Å3_per_atom": 16.61, "magnetic_order": "antiferromagnetic", "kind_of_order_is_decided_in_this_method": true, "net_moment_μB_per_formula_unit": 0.0, "formation_energy_with_spin_orbit_eV_per_atom": -2.68, "band_gap_with_spin_orbit_eV": 1.18, "dimensions_of_bonding": 3, "is_polar": false, "nearest_neighbours_Å": {"Np–O": 1.91, "Pb–O": 2.45, "Rb–O": 3.08}, "neighbours": {"Rb": "12 O (6 at 3.08 and 6 at 3.10 Å) [RbO₁₂ cuboctahedron]", "Pb": "6 O at 2.45 Å [PbO₆ octahedron]", "Np": "6 O (2 at 1.91 and 4 at 2.18 Å, the nearest two 180° apart) [NpO₆ octahedron, uneven bonds]", "O1": "2 Np at 2.18 Å (180° apart) and 4 Rb at 3.08 Å", "O2": "1 Np at 1.91 Å, 1 Pb at 2.45 Å and 4 Rb at 3.10 Å"}, "shortest_distances_of_other_pairs_Å": {"Rb–Pb": 3.78, "Rb–Np": 3.78}, "lowest_mixture_of_other_formulas": [{"formula": "Rb2Np2O7", "space_group": "Imma", "share_of_atoms": 0.55, "formation_energy_eV_per_atom": -2.879, "structure_is_by_analogy": true}, {"formula": "Rb2NpO4", "space_group": "I4/mmm", "share_of_atoms": 0.35, "formation_energy_eV_per_atom": -2.708, "structure_is_from": "the Materials Project"}, {"formula": "PbO", "space_group": "P4/nmm", "share_of_atoms": 0.1, "formation_energy_eV_per_atom": -1.248, "structure_is_from": "the Materials Project"}], "energy_above_that_mixture_meV_per_atom": -8}, "notes_on_the_results": {"notes": ["Through its 6 O, Pb shares corners with 6 Np. Through its 6 O, Np shares corners with 2 Pb and 4 Np (Np–O–Np 180°). That count leaves out Rb.", "The relaxed crystal is itself among the listed phases, one from Alexandria.", "Whether the band gap is direct is left open, since the calculated cell, of 40 atoms, is nearly 8 copies of a smaller one, whose bands it folds together. r²SCAN puts the filled 5f levels of neptunium too high and the empty ones too low, so the real gap may be much wider than r²SCAN's, as it was by 1.5 to 2 eV in our tests of three dioxides.", "Its band edges weren't searched for again with spin–orbit coupling, so its gap with that may be too wide."]}, "run_times": {"relaxation_and_ground_state": ["The learned potential PET-OMat, first guess at the structure, which DFT may not use (20 atoms): 7 s on 4 vCPUs (Intel Xeon).", "r²SCAN single point, 9 runs: from 10 s (20 atoms, 3×3×3 k-mesh, light settings) to 55 s (20 atoms, 5×5×5 k-mesh, spin-polarised) on 4 vCPUs, summing to 4.9 min.", "r²SCAN single point, 5 runs (spin-polarised): from 11 s (20 atoms, 3×3×3 k-mesh, light settings) to 45 s (40 atoms, 16 k-points, light settings) on 16 vCPUs (AMD EPYC), summing to 2.1 min.", "r²SCAN relaxation (20 atoms, 3×3×3 k-mesh, spin-polarised, 4 steps): 32 s on 4 vCPUs (AMD EPYC).", "r²SCAN single point with band energies, 3 runs (40 atoms, spin-polarised): from 31 s (3×3×3 k-mesh, bands at 9 k-points) to 64 s (54 k-points, bands at 27 k-points) on 16 vCPUs (AMD EPYC), summing to 2.2 min.", "r²SCAN+SOC single point with band energies (40 atoms, 3×3×3 k-mesh, bands at 9 k-points): 6.3 min on 16 vCPUs (AMD EPYC).", "Together these used 3.2 vCPU-hours."]}}